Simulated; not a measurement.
{"formula": "Nb4V2Si5", "space_group": "Ibam", "property": "surface energy and work function", "of": {"face": "(1 1 0)", "termination": "Si, with Si at 0.43 Å and Si at 0.95 Å beneath it as cut"}, "method": {"name": "r²SCAN on a slab", "program": "dft", "known_error": "In our r²SCAN tests, work functions were 0.2 eV too low on average and up to 0.7 (37 faces of 16 crystals), and five elements' mean surface energies within 21% of measurement; compounds' are untested."}, "notes": ["The surface stress is rough: in our test on one face of a metal, it went from 0.8 to 1.9 N/m with the mesh and the thickness.", "The cut breaks 17.7 Nb–V (3.10 to 3.37 Å), 17.7 V–Si (2.47 to 2.66 Å), 13.2 Nb–Si (2.58 to 2.68 Å) and 4.4 Si–Si (2.56 Å) bonds per nm², for the two new faces together.", "The slab is bare and stoichiometric. A learned potential (PET-OMat) chose its cut and starting positions, from which r²SCAN relaxed it. A reconstruction may have been missed, and no other thickness was tried."], "values": {"surface_energy_J_per_m2": 2.03, "work_function_eV": 4.97, "tensile_surface_stress_averaged_over_directions_N_per_m": 2.8, "outer_atoms_move_out_from_slab_middle_A": {"Si": 0.01}}, "structure": {"cell": {"a": 7.859, "b": 16.395, "c": 4.986}, "sites": [["Nb", "8j", 0.1143, 0.1436, 0], ["Nb", "8j", 0.2453, 0.4359, 0], ["V", "8g", 0, 0.3088, 0.25], ["Si", "4a", 0, 0, 0.25], ["Si", "8j", 0.0831, 0.5671, 0], ["Si", "8j", 0.2055, 0.7826, 0]], "relaxed_in": "r²SCAN", "starting_structure": "a calculated one from the Materials Project", "slab": {"atoms": 44, "thickness_A": 14.2, "surface_cell": {"a": 4.99, "b": 9.43, "gamma": 74.7}}}, "ground_state": {"method": "r²SCAN", "program": "dft", "energy_above_hull_meV_per_atom": 0, "magnetic_order": "none"}, "run_times": {"this_property": ["The learned potential PET-OMat, first guess at the structure, which DFT may not use (22 atoms): 13 s on 4 vCPUs (AMD EPYC).", "The learned potential PET-OMat, screening and relaxations of candidate slabs, 3 runs (at most 112 atoms): from 39 s (1 face) to 5.5 min (15 faces) on 16 vCPUs, summing to 7.4 min.", "r²SCAN relaxation in a fixed cell, 4 runs (cell with vacuum): from 43 s (44 atoms, 40 k-points, 5 steps) to 1.9 min (66 atoms, 20 k-points, 8 steps) on 16 vCPUs (AMD EPYC), summing to 4.7 min.", "r²SCAN single point, 8 runs: from 48 s (44 atoms, 66 k-points, cell with vacuum) to 1.7 min (66 atoms, 42 k-points, cell with vacuum) on 16 vCPUs (AMD EPYC), summing to 8.9 min.", "Together these used 5.6 vCPU-hours.", "These runs were for 4 cuts of its faces together."]}}